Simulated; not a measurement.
{"material": "amorphous Ga₂₇Ge₅Se₆₈", "nominal_atomic_percent": {"Ga": 27.0, "Ge": 5.0, "Se": 68.0}, "how_its_cells_were_made": "A learned potential (a NEP) cooled 6 melts of about 100 atoms (starting temperature 1200 K) at 0.7 K/ps, under 0.3 GPa, and another, PET-MAD, annealed them. VASP, in r²SCAN+rVV10 without spin, then relaxed each glass's atoms and volume at 0 K. The melts were cooled under a load, which was chosen to bring six trial glasses near their measured densities. So fast a quench leaves more disorder than a real glass has, and the composition may really crystallise or unmix.", "cell": "Number 2 of 6. One cell's values scatter about the glass's.", "atoms_in_the_cell": {"Ga": 28, "Ge": 5, "Se": 70}, "structure": {"method": "A learned potential's quench, last relaxed in r²SCAN+rVV10 by our DFT code.", "cubic_cell_side_angstrom": 14.252, "positions_angstrom": {"Ga": [[13.54, 11.77, 6.28], [11.32, 8.33, 11.7], [11.17, 10.01, 8.54], [5.18, 0.52, 1.21], [13.37, 0.63, 8.39], [4.35, 14.01, 9.69], [8.3, 6.83, 14.06], [1.61, 0.89, 1.71], [0.16, 5.82, 2.2], [8.0, 13.77, 10.92], [3.07, 5.18, 6.72], [2.68, 3.15, 14.11], [5.64, 8.6, 0.0], [0.74, 8.52, 12.59], [11.54, 8.94, 5.31], [4.24, 8.32, 8.12], [4.98, 12.06, 12.73], [13.95, 4.2, 8.33], [5.23, 2.4, 7.12], [5.97, 7.14, 10.39], [2.39, 1.77, 8.41], [7.64, 13.43, 3.07], [11.1, 11.81, 2.94], [5.41, 1.69, 12.68], [13.82, 11.54, 10.36], [10.93, 4.47, 1.73], [12.08, 5.63, 13.53], [6.67, 10.92, 9.88]], "Ge": [[6.99, 7.98, 2.82], [11.17, 2.6, 9.44], [14.0, 6.2, 5.14], [13.14, 11.27, 13.75], [0.41, 12.75, 2.88]], "Se": [[10.92, 3.4, 3.86], [12.69, 12.83, 1.35], [3.63, 2.27, 1.95], [9.5, 2.76, 11.09], [0.61, 11.06, 4.44], [6.77, 9.54, 4.57], [0.39, 12.85, 8.2], [2.17, 12.81, 1.4], [13.29, 6.86, 11.83], [2.29, 0.66, 10.48], [13.12, 9.54, 7.08], [9.51, 12.24, 5.86], [11.68, 6.53, 5.47], [0.67, 1.91, 14.03], [2.74, 10.06, 7.47], [0.21, 0.67, 3.7], [12.13, 6.58, 1.54], [0.77, 9.48, 10.36], [7.7, 10.19, 11.91], [3.02, 4.03, 4.64], [0.41, 2.21, 7.05], [7.31, 5.25, 9.55], [3.91, 14.1, 13.4], [7.42, 12.33, 12.92], [5.26, 3.33, 4.91], [8.51, 6.31, 3.56], [10.32, 8.12, 9.58], [4.16, 3.67, 12.4], [4.05, 10.26, 13.95], [11.02, 0.7, 8.04], [0.86, 6.15, 7.36], [4.95, 7.29, 1.97], [11.6, 4.59, 8.29], [11.71, 3.34, 14.07], [14.21, 4.14, 3.98], [4.06, 0.27, 7.27], [11.48, 11.89, 9.88], [6.19, 6.69, 12.81], [9.89, 0.6, 11.9], [4.74, 6.82, 6.26], [1.26, 5.28, 0.06], [11.24, 9.49, 3.07], [7.56, 2.36, 7.69], [10.21, 1.4, 2.88], [8.01, 12.57, 8.89], [11.04, 10.39, 12.97], [7.09, 1.44, 0.13], [8.02, 9.0, 0.88], [8.41, 5.02, 1.56], [6.23, 1.13, 10.47], [7.54, 6.05, 7.4], [9.96, 6.37, 12.48], [8.03, 4.06, 6.19], [0.35, 3.68, 10.58], [8.45, 0.99, 4.39], [5.35, 13.17, 2.98], [14.23, 12.82, 12.33], [0.95, 7.57, 3.66], [3.8, 3.78, 8.57], [0.2, 9.59, 0.39], [6.6, 8.85, 8.68], [4.43, 9.78, 4.21], [3.63, 7.18, 10.12], [11.64, 13.0, 5.08], [2.5, 7.2, 13.66], [9.22, 12.53, 1.67], [9.59, 9.99, 6.61], [13.2, 1.8, 10.64], [4.16, 11.24, 6.02], [4.4, 11.69, 10.37]]}}, "density": {"method": "The volume that VASP's r²SCAN+rVV10 gave after the learned potential's quench.", "known_error": "It was about 4% under the measured density in 32 chalcogenide glasses and films.", "g_per_cm3": 4.5}, "thermal_conductivity": {"method": "Calculated by the harmonic theory of Allen and Feldman, in r²SCAN+rVV10 without spin, by our plane-wave PAW DFT code. That relaxed the cell's atoms again at its volume, to 0.003 eV/Å, and found its force constants by perturbation theory, at 420 eV and Γ. They were interpolated to 4×4×4 wavevectors. The long-ranged forces of the Born charges are left out in this cell, where the filled and empty levels at that k-point, which may be a defect's, lie within 0.5 eV, and the levels there are smeared by 0.05 eV. A mode's diffusivity sums its couplings to the others by the heat flux, and we gave that sum's delta function a Gaussian's standard deviation of 0.41 meV, which is four spacings of the lower half of the modes. The modes have Bose–Einstein statistics, and the structure is frozen at every temperature. Anharmonicity, the long free paths of sound waves, any electrons' heat and a film's interfaces are left out.", "known_error": "It usually reads low, and it failed its check on changes. For about 35 chalcogenide glasses and films at room temperature, it gave a median of about 0.75 of the measured value, and 0.6 to 1.15 for eight in ten. Most bulk selenides read about 0.7, as did Ge₂Sb₂Te₅, the best-measured film, while one laboratory's films and two Te-rich glasses mostly read high. It followed the changes among bulk Ge–Ga–Se glasses, but among like tellurides it did worse than assuming none. Other temperatures are unchecked, and many such glasses soften or crystallise below 600 K.", "at_300_k_w_per_m_k": 0.148, "along_x_y_and_z_at_300_k_w_per_m_k": [0.136, 0.157, 0.153], "by_temperature_w_per_m_k": {"100 K": 0.132, "150 K": 0.141, "200 K": 0.145, "250 K": 0.147, "300 K": 0.148, "400 K": 0.15, "500 K": 0.15, "600 K": 0.151}}, "run_times": ["r²SCAN+rVV10 relaxation, perturbation theory and Allen–Feldman sums in our DFT code (103 atoms): 3,550 s on 16 vCPUs (AMD EPYC)."]}